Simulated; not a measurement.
{"formula": "CaPtP", "space_group": "Pmc2_1", "property": "relaxed structure and formation energy", "method": {"name": "r²SCAN", "program": "our DFT code", "known_error": "On compounds other than oxides and halides in our tests, it missed measured formation enthalpies by 0.06 eV per atom and volumes by 1.6% on average. Its competing phases and elements may have used any of our builds. Put on one zero, their energies agreed within 0.13 meV per atom in nine of ten, but about one magnetic run in fifty ended in another state."}, "notes": ["A learned potential took the relaxation's first steps, and DFT finished it. No distortion of lower symmetry was looked for, except any that an order of spins or orbitals brings, so the crystal may be unstable against one.", "The values with spin–orbit coupling rest on a further run, with no atom moved. All the others leave it out. In our tests on six compounds, our DFT code and VASP differed by 0.01 eV per atom on average in the coupling's effect on the formation energy.", "The hull is built from a list of measured and predicted phases of these elements, in the same method. Most of those were relaxed by a learned potential and then loosely by DFT, which in a few left the potential's cell as it was.", "In our tests the cohesive energies of 22 transition metals missed by 0.4 eV per atom on average, and a compound carries its elements' errors in proportion.", "A label such as Ca1 counts that element's sites, in the structure's order.", "The formation energy is relative to fcc Ca, fcc Pt and black P (measured enthalpies usually start from red P or else from white P, which lies higher)."], "caution": "Some of these results are doubtful; see the notes after them.", "structure": {"cell": {"a": 4.354, "b": 8.324, "c": 6.532}, "sites": [["Ca", "2a", 0, 0.087, 0], ["Ca", "2a", 0, 0.373, 0.4349], ["Pt", "2b", 0.5, 0.1576, 0.6855], ["Pt", "2b", 0.5, 0.332, 0.0663], ["P", "2b", 0.5, 0.1165, 0.3168], ["P", "2b", 0.5, 0.4283, 0.7393]], "relaxed_in": "r²SCAN", "before_relaxation": {"source": "a calculated one from the Materials Project", "space_group": "Pmc2_1", "cell": {"a": 4.37, "b": 8.322, "c": 6.531}, "sites": [["Ca", "2a", 0, 0.0879, 0], ["Ca", "2a", 0, 0.3726, 0.4368], ["Pt", "2b", 0.5, 0.1578, 0.6861], ["Pt", "2b", 0.5, 0.332, 0.0679], ["P", "2b", 0.5, 0.116, 0.3177], ["P", "2b", 0.5, 0.4284, 0.741]]}}, "values": {"formation_energy_eV_per_atom": -1.29, "energy_above_hull_meV_per_atom": 0, "cohesive_energy_eV_per_atom": 5.01, "band_gap_eV": 0.0, "states_at_fermi_level_per_eV_per_atom": 0.05, "unenhanced_sommerfeld_coefficient_mJ_per_K2_per_mol_of_atoms": 0.12, "density_g_per_cm3": 7.47, "volume_Å3_per_atom": 19.73, "magnetic_order": "none", "formation_energy_with_spin_orbit_eV_per_atom": -1.272, "band_gap_with_spin_orbit_eV": 0.0, "states_at_fermi_level_with_spin_orbit_per_eV_per_atom": 0.07, "dimensions_of_bonding": 3, "is_polar": true, "nearest_neighbours_Å": {"Pt–P": 2.28, "Ca–P": 2.98}, "neighbours": {"Ca1": "4 P at 3.01 Å and 4 Pt (2 at 3.01 and 2 at 3.05 Å)", "Ca2": "6 P (2 at 2.98, 2 at 3.02 and 2 at 3.15 Å) [CaP₆ trigonal prism]", "Pt1": "3 P (1 at 2.28, 1 at 2.43 and 1 at 2.44 Å) and 1 Pt at 2.88 Å [PtP₃, flat, with angles of 103, 107 and 151°]", "Pt2": "3 P (1 at 2.28, 1 at 2.29 and 1 at 2.43 Å) and 1 Pt at 2.88 Å [PtP₃, flat, with angles of 99, 108 and 153°]", "P1": "3 Pt (2 at 2.43 and 1 at 2.44 Å) and 6 Ca (4 at 3.01 and 2 at 3.15 Å)", "P2": "3 Pt (2 at 2.28 and 1 at 2.29 Å) and 4 Ca (2 at 2.98 and 2 at 3.02 Å)"}, "shortest_distances_of_other_pairs_Å": {"Ca–Ca": 3.57}, "lowest_mixture_of_other_formulas": [{"formula": "Ca3Pt2P3", "space_group": "Cmcm", "share_of_atoms": 0.485, "formation_energy_eV_per_atom": -1.238, "structure_is_from": "Alexandria"}, {"formula": "Ca4Pt5P5", "space_group": "Cmcm", "share_of_atoms": 0.424, "formation_energy_eV_per_atom": -1.167, "structure_is_by_analogy": true}, {"formula": "CaPt2", "space_group": "Fd-3m", "share_of_atoms": 0.091, "formation_energy_eV_per_atom": -1.024, "structure_is_from": "the Materials Project"}], "energy_above_that_mixture_meV_per_atom": -101}, "notes_on_the_results": {"notes": ["The states at the Fermi level are averaged over about 0.1 eV. Its bands overlap so little that this average may be what gives it most of them, so they and the Sommerfeld coefficient are only rough.", "Through its 4 P, Ca1 shares edges with 6 Ca and 2 Pt, and corners with 8 Ca (Ca–P–Ca 136 to 142°) and 8 Pt. Through its 6 P, Ca2 shares faces with 2 Ca, edges with 4 Ca and 6 Pt, and corners with 8 Ca (Ca–P–Ca 136 to 153°) and 6 Pt. Through its 3 P, Pt1 shares edges with 4 Ca, and corners with 8 Ca and 6 Pt (Pt–P–Pt 78 to 142°). Through its 3 P, Pt2 shares edges with 4 Ca, and corners with 6 Ca and 6 Pt (Pt–P–Pt 78 to 142°).", "Another structure of this formula, one built by analogy with a form of CaPtAs, in space group I4_1md, lies 22 meV per atom above the crystal.", "The relaxed crystal is itself among the listed phases, one from the Materials Project, and the Materials Project or the COD lists a sample in its space group.", "No lower state came from starting with parallel spins.", "It has no gap, as the valence and conduction bands overlap, by at least 0.08 eV.", "With spin–orbit coupling it has no gap, as the valence and conduction bands overlap by at least 0.23 eV. Without it there is none, as they overlap by at least 0.08 eV. The two overlaps come from different k-points, so a change in them needn't all be the coupling's.", "Its bands, in r²SCAN, touch or overlap only slightly, and that functional can close a real gap."]}, "run_times": {"relaxation_and_ground_state": ["Our DFT code, r²SCAN single point, 5 runs (12 atoms): from 19 s (144 k-points, light settings) to 56 s (360 k-points) on 4 vCPUs (AMD EPYC), summing to 3.0 min.", "Our DFT code, r²SCAN relaxation (12 atoms, 144 k-points, 5 steps): 13 s on 16 vCPUs (AMD EPYC).", "Our DFT code, r²SCAN single point with band energies, 2 runs (12 atoms, 200 k-points): 18 s (bands at 198 k-points) and 39 s (bands at 543 k-points) on 16 vCPUs (AMD EPYC).", "Our DFT code, r²SCAN single point with band energies (12 atoms, 200 k-points, bands at 14 k-points): 31 s on 4 vCPUs (AMD EPYC).", "Our DFT code, r²SCAN single point with density of states (12 atoms, 108 k-points, 864-point k-mesh for the density of states): 18 s on 16 vCPUs (AMD EPYC).", "Our DFT code, r²SCAN+SOC single point with density of states (12 atoms, 108 k-points, 864-point k-mesh for the density of states): 71 s on 16 vCPUs (AMD EPYC).", "Our DFT code, r²SCAN+SOC single point with band energies (12 atoms, 108 k-points, bands at 15 k-points): 24 s on 16 vCPUs (AMD EPYC).", "Together these used 63 vCPU-minutes."]}}